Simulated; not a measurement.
{"material": "amorphous Ti₄₇Si₃₁Nb₂₂ oxide", "family": "optical oxide films and glasses", "design": {"base": "Ti", "second": "Nb", "second_percent": 22, "third": "Si", "third_percent": 31, "fourth": null, "fourth_percent": 0}, "nominal_atomic_percent": {"Nb": 7.07, "O": 67.85, "Si": 9.97, "Ti": 15.11}, "method": "One cell of this glass, which learned potentials quenched from the melt and DFT then relaxed. One cell's values scatter about the glass's. Springs kept the hot anions from pairing. So fast a quench leaves more disorder than a real glass has, and the composition may really crystallise or unmix. VASP then calculated the cells in r²SCAN+rVV10 at one k-point, without spin. A learned potential proposes how the ions follow a strain or a field, and directions in which it slides are pinned. That can leave one cell's modulus a fifth too high. The moduli are Voigt's averages, an upper bound. Neighbours are counted within 1.32 times the cation's usual distance to its three nearest anions, and their means are over the cations. The mean bond length averages each kind of bond's median. The formation energy is from the elements' crystals and molecules, with no correction. The electrons' responses are plain r²SCAN's. The spectrum is of independent electrons on a finer mesh, with the empty bands raised by HSE06's shift. Tauc's line is fitted where α is 30,000 to 200,000 per cm, and no gap is given where it ends well below the cells' lowest transitions. The index is at 633 nm, from ε∞ in a finite field, with that spectrum's dispersion.", "check_against_measurements": {"summary": "Against measurements on dense films and bulk glasses of oxides and oxynitrides, this method's mean error, and its root-mean-square error in a change, were: density 1% low and 5% (45 cases); Young's modulus 18% low and 21% (29 cases); index 1% high and 3% (34 cases); dielectric constant κ 3% low and 37% (76 cases); Tauc gap 13% low and 23% (31 cases, and 1 with no value). Over amorphous materials of all sorts, they were 1% high and 2% for 50 bond lengths, and 1% high and 13% for 53 coordination numbers. No formation energy or thermal conductivity was compared.", "properties": {"density": {"bar": "met", "least_change_taken_as_resolved": "12%"}, "Young's modulus": {"bar": "missed, with an error in a change of 21% (23% among films), against a bar of 11% and 64% for predicting no change", "least_change_taken_as_resolved": "26%"}, "refractive index": {"bar": "missed, with an error in a change of 4.1% among films, against a bar of 3.5% and 19% for predicting no change", "least_change_taken_as_resolved": "7%"}, "dielectric constant κ": {"bar": "missed, with an error in a change of 37% (45% among films), against a bar of 15% and 90% for predicting no change", "least_change_taken_as_resolved": "57%"}, "Tauc gap": {"bar": "missed, with an error in a change of 23%, against a bar of 9% and 39% for predicting no change", "least_change_taken_as_resolved": "26%"}, "mean bond length": {"bar": "missed, with an error in a change of 2.7% among films, against a bar of 2% and 22% for predicting no change", "least_change_taken_as_resolved": "4%"}, "mean coordination number": {"bar": "missed, with an error in a change of 13% (15% among films), against a bar of 10% and 69% for predicting no change", "least_change_taken_as_resolved": "17%"}}}, "atoms_in_the_cell": {"Nb": 8, "O": 70, "Si": 10, "Ti": 15}, "density_g_per_cm3": 3.364, "youngs_modulus_gpa": 75.687, "mean_coordination": 4.909, "mean_bond_length_angstrom": 1.841, "formation_energy_ev_per_atom": -3.059, "static_dielectric_constant": 15.233, "refractive_index": 2.003, "tauc_gap_ev": 4.234, "bulk_modulus_gpa": 54.788, "shear_modulus_gpa": 29.804, "electronic_dielectric_constant": 3.83, "hse06_gap_between_levels_at_gamma_ev": 4.131, "failures": [], "structure_from_the_learned_potential": {"cubic_cell_side_angstrom": 11.213, "positions_angstrom": {"Nb": [[9.481, 8.394, 3.719], [0.646, 0.127, 10.917], [9.279, 4.066, 0.935], [1.503, 8.801, 3.817], [1.947, 6.652, 9.345], [3.226, 6.158, 5.944], [4.97, 8.868, 7.516], [2.894, 1.165, 3.749]], "O": [[2.622, 2.573, 4.968], [7.024, 0.308, 4.587], [7.094, 5.173, 3.895], [6.678, 5.186, 6.65], [0.988, 1.947, 0.037], [8.635, 8.522, 2.062], [6.471, 9.253, 0.586], [11.104, 8.031, 6.263], [10.318, 5.507, 6.96], [9.909, 1.99, 7.811], [9.224, 8.606, 8.072], [7.709, 4.8, 0.132], [2.281, 7.202, 11.136], [1.447, 3.013, 8.739], [3.769, 1.792, 7.539], [2.05, 0.075, 9.584], [3.113, 4.416, 6.871], [0.124, 7.441, 3.716], [0.288, 0.109, 1.599], [1.655, 0.864, 6.964], [2.919, 1.815, 2.052], [8.491, 10.744, 0.701], [10.691, 0.634, 5.154], [0.647, 5.402, 9.7], [11.094, 10.263, 7.587], [8.456, 3.888, 8.024], [9.185, 0.811, 2.813], [6.337, 9.712, 6.428], [5.928, 2.731, 4.183], [8.345, 0.219, 6.744], [2.267, 8.536, 2.196], [7.427, 1.605, 9.049], [1.177, 9.521, 0.046], [10.462, 4.483, 4.58], [8.591, 2.043, 0.424], [6.605, 8.698, 8.976], [2.387, 6.793, 7.497], [2.615, 7.852, 4.889], [4.503, 5.222, 4.862], [5.023, 4.494, 0.303], [3.394, 5.302, 9.499], [8.014, 6.46, 8.699], [0.494, 3.077, 6.254], [5.93, 6.796, 10.935], [4.634, 0.535, 3.765], [8.638, 8.353, 10.604], [10.001, 3.429, 10.169], [1.435, 5.541, 5.223], [4.127, 8.247, 9.123], [9.188, 6.716, 4.613], [6.242, 4.714, 9.229], [8.466, 9.4, 4.912], [3.905, 9.209, 0.336], [2.451, 3.893, 0.133], [4.886, 0.02, 8.786], [11.208, 4.023, 1.028], [8.568, 3.067, 5.669], [4.4, 2.715, 9.834], [8.796, 3.369, 2.58], [10.835, 9.752, 3.622], [4.742, 7.356, 6.523], [1.906, 10.779, 3.992], [6.704, 1.116, 2.131], [6.153, 2.359, 6.988], [9.331, 5.691, 2.017], [1.916, 4.364, 2.944], [10.225, 0.406, 10.002], [3.456, 9.865, 7.018], [0.637, 2.215, 3.253], [0.558, 7.999, 8.865]], "Si": [[7.536, 10.495, 5.708], [8.195, 0.892, 1.529], [10.819, 8.683, 7.753], [7.358, 5.098, 8.103], [8.111, 8.031, 9.081], [6.123, 1.236, 3.653], [8.057, 9.187, 0.659], [2.425, 8.664, 0.565], [6.263, 5.228, 10.785], [3.827, 4.094, 10.486]], "Ti": [[8.848, 4.966, 3.587], [11.041, 0.689, 6.853], [0.699, 3.624, 10.21], [7.889, 2.008, 7.076], [9.967, 3.746, 6.652], [5.381, 1.746, 8.651], [10.862, 0.5, 3.267], [6.065, 4.352, 5.103], [9.131, 1.856, 9.712], [5.314, 8.45, 10.617], [10.948, 6.36, 5.501], [1.017, 3.752, 4.425], [1.585, 3.16, 1.666], [3.036, 0.107, 8.079], [2.301, 2.854, 7.077]]}}, "structure_relaxed_by_dft": {"cubic_cell_side_angstrom": 11.221, "positions_angstrom": {"Nb": [[9.475, 8.414, 3.731], [0.634, 0.112, 10.935], [9.289, 4.053, 0.909], [1.494, 8.807, 3.836], [1.954, 6.652, 9.354], [3.222, 6.17, 5.951], [4.962, 8.881, 7.532], [2.87, 1.183, 3.736]], "O": [[2.631, 2.585, 4.973], [7.023, 0.378, 4.659], [7.115, 5.261, 3.821], [6.614, 5.127, 6.605], [0.963, 1.938, 0.013], [8.647, 8.504, 2.061], [6.465, 9.244, 0.603], [11.079, 8.046, 6.258], [10.343, 5.512, 6.953], [9.946, 2.001, 7.846], [9.22, 8.622, 8.083], [7.709, 4.772, 0.115], [2.281, 7.205, 11.147], [1.476, 3.032, 8.724], [3.779, 1.782, 7.578], [2.029, 0.066, 9.588], [3.196, 4.421, 6.823], [0.113, 7.446, 3.702], [0.276, 0.129, 1.609], [1.662, 0.888, 6.962], [2.928, 1.826, 2.03], [8.48, 10.742, 0.731], [10.74, 0.65, 5.186], [0.645, 5.401, 9.722], [11.132, 10.257, 7.613], [8.441, 3.901, 7.982], [9.201, 0.8, 2.857], [6.32, 9.745, 6.442], [5.956, 2.798, 4.206], [8.396, 0.19, 6.785], [2.291, 8.494, 2.232], [7.459, 1.605, 9.106], [1.194, 9.536, 0.098], [10.478, 4.505, 4.56], [8.649, 2.028, 0.461], [6.592, 8.724, 8.983], [2.379, 6.8, 7.507], [2.585, 7.889, 4.944], [4.459, 5.364, 4.71], [5.016, 4.509, 0.295], [3.389, 5.287, 9.493], [7.96, 6.48, 8.627], [0.527, 3.126, 6.255], [5.957, 6.796, 10.909], [4.632, 0.611, 3.796], [8.62, 8.34, 10.607], [9.992, 3.433, 10.165], [1.438, 5.548, 5.221], [4.116, 8.242, 9.136], [9.199, 6.735, 4.614], [6.234, 4.704, 9.211], [8.438, 9.423, 4.905], [3.908, 9.215, 0.354], [2.439, 3.876, 0.113], [4.876, 11.193, 8.832], [11.216, 4.011, 1.021], [8.649, 2.989, 5.677], [4.411, 2.687, 9.873], [8.814, 3.387, 2.589], [10.839, 9.758, 3.654], [4.745, 7.358, 6.55], [1.887, 10.801, 3.955], [6.727, 1.142, 2.171], [6.164, 2.216, 7.041], [9.364, 5.698, 1.972], [1.93, 4.351, 2.937], [10.218, 0.336, 9.999], [3.439, 9.874, 7.031], [0.665, 2.202, 3.271], [0.545, 7.986, 8.874]], "Si": [[7.538, 10.518, 5.736], [8.217, 0.886, 1.57], [10.817, 8.678, 7.762], [7.323, 5.093, 8.059], [8.092, 8.038, 9.074], [6.132, 1.287, 3.69], [8.055, 9.179, 0.666], [2.434, 8.653, 0.605], [6.266, 5.219, 10.771], [3.824, 4.08, 10.489]], "Ti": [[8.877, 4.991, 3.54], [11.06, 0.675, 6.892], [0.695, 3.626, 10.198], [7.911, 1.984, 7.084], [9.991, 3.743, 6.671], [5.394, 1.691, 8.7], [10.891, 0.486, 3.297], [6.007, 4.486, 4.974], [9.161, 1.814, 9.739], [5.31, 8.451, 10.634], [10.96, 6.37, 5.489], [1.018, 3.765, 4.42], [1.586, 3.155, 1.653], [3.026, 0.105, 8.095], [2.339, 2.857, 7.068]]}}, "run_times": ["melt and quench on the learned potential PET-MAD-S 1.6, 6 runs (96 to 103 atoms): 5,073 to 10,421 s each on 4 vCPUs (AMD EPYC).", "r²SCAN+rVV10 relaxation in VASP, 6 runs (96 to 103 atoms): 429 to 1,678 s each on 16 vCPUs (AMD EPYC, Intel Xeon).", "r²SCAN response to a field in VASP, 4 runs (96 to 103 atoms): 1,377 to 2,047 s each on 16 vCPUs (AMD EPYC, Intel Xeon).", "r²SCAN+rVV10 force constants in VASP, 4 runs (96 to 103 atoms): 574 to 1,496 s each on 16 vCPUs (AMD EPYC).", "r²SCAN+rVV10 elastic constants in VASP, 6 runs (96 to 103 atoms): 816 to 1,555 s each on 16 vCPUs (AMD EPYC, Intel Xeon).", "HSE06 levels in VASP, 4 runs (96 to 103 atoms): 177 to 334 s each on 16 vCPUs (AMD EPYC, Intel Xeon).", "r²SCAN optical spectrum in VASP, 4 runs (96 to 103 atoms): 517 to 1,732 s each on 16 vCPUs (AMD EPYC, Intel Xeon).", "r²SCAN response to a field in VASP (again, by damped steps, as the Born charges had missed their sum rule), 2 runs (99 to 103 atoms): 2,330 to 3,014 s each on 16 vCPUs (AMD EPYC, Intel Xeon)."]}